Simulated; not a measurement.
{"formula": "Y2Mo3O12", "space_group": "P-42_1m", "property": "point defect", "of": {"defect": "Co on Mo's site", "site": ["Mo", "4e", 0.2069, 0.7069, 0.6444]}, "method": {"name": "r²SCAN supercell at one k-point, searched from several starting structures in PBEsol, corrected for its size, and set against HSE06's band edges", "program": "VASP 6.6.1, with our DFT code for the band edges and the permittivity, and pydefect 0.10.1 for the correction", "known_error": "Twenty-nine levels of Ti to Cu, nearly all in tetrahedral semiconductors, were 0.2 eV from measured ones on average, but both in gaps of over 3.5 eV were 0.8 too high; formation energies were 0.5 eV off for Schottky and Frenkel pairs, nearly all in halides, and a like calculation of neutral oxygen vacancies was 0.8 eV off."}, "notes": ["The remaining notes are on the crystal's structure and ground state.", "A real form can lie above another if it is made at high pressure or temperature. DFT can also misrank two forms, as r²SCAN puts rutile above anatase, and hcp Co above bcc.", "In a wide-gap oxide of Ti, V, Nb, Ta, Mo or W, the gap in r²SCAN is typically 0 to 15% below the measured edge of absorption, by our tests."], "caution": "The crystal's structure or ground state is in some doubt; see the notes after the results.", "values": {"host_band_gap_eV": 5.02, "stable_charges": [1, 0, -1, -2, -3], "transition_levels": [{"charges": "+1/0", "above_valence_band_eV": 1.43, "below_conduction_band_eV": 3.59}, {"charges": "0/-1", "above_valence_band_eV": 2.16, "below_conduction_band_eV": 2.86}, {"charges": "-1/-2", "above_valence_band_eV": 3.14, "below_conduction_band_eV": 1.88}, {"charges": "-2/-3", "above_valence_band_eV": 4.82, "below_conduction_band_eV": 0.2}], "formation_energy_with_fermi_level_at_valence_band_top_eV": {"+1": 3.31, "0": 4.74, "-1": 6.9, "-2": 10.04, "-3": 14.86}, "formation_energy_with_fermi_level_in_mid_gap_eV": 4.39, "growth_for_these_energies": {"favours_the_defect": "most", "chemical_potentials_from_elements_at_0_K_eV": {"Co": -1.72, "Mo": -5.39}, "in_equilibrium_with": ["O₂ gas at 1000 K and 1 bar", "solid Y₂MoO₆ from the Materials Project", "solid Co₃O₄ from the Materials Project"]}, "unpaired_electrons": {"+1": 2, "0": null, "-1": 4, "-2": 5, "-3": 4}, "capture_of_a_carrier": {"charge_before": 0, "captures": "electron", "zero_phonon_line_eV": 2.86, "relaxation_energy_eV": 1.14, "mean_phonon_energy_meV": 70, "huang_rhys_factor": 16.3, "classical_barrier_to_nonradiative_capture_eV": 0.64, "emission_peak_if_radiative_eV": 1.72, "emission_width_at_300_K_eV": 0.71}}, "structure": {"cell": {"a": 7.366, "c": 10.569}, "sites": [["Y", "4e", 0.1865, 0.6865, 0.2615], ["Mo", "2a", 0, 0, 0], ["Mo", "4e", 0.2069, 0.7069, 0.6444], ["O", "4e", 0.1946, 0.6946, 0.4789], ["O", "4e", 0.3734, 0.8734, 0.6904], ["O", "8f", 0.0045, 0.225, 0.704], ["O", "8f", 0.0407, 0.8095, 0.0967]], "relaxed_in": "r²SCAN", "starting_structure": "a calculated one from the Materials Project"}, "ground_state": {"method": "r²SCAN", "program": "our DFT code", "energy_above_hull_meV_per_atom": 8, "magnetic_order": "none"}, "notes_on_the_results": {"notes": ["Charges from +1 to −4 were calculated, in a supercell of 68 atoms whose images lie 10.4 Å apart. There, at one mean-value k-point, away from Γ, VASP relaxed 28 defect structures with PBEsol, and then, with r²SCAN, the best at each charge that the defect held. A relaxation stops, often at its first step in the second functional, once it is predicted to gain under 4 meV more in the first or 8 meV in the second, and that gain is counted. One that runs out of steps may have up to 50 meV left. The size correction (after Kumagai and Oba) uses a static permittivity of 8.0 to 8.3 by axis. Of two sites it is on the one that is lowest at a charge of −3, by 0.78 eV in PBEsol. Its other charges were started only there, and on another site its levels may differ.", "Aligned by the mean electrostatic potential, HSE06's valence-band top lies 0.70 eV below r²SCAN's, and its conduction-band bottom 0.36 eV above r²SCAN's, whose gap is 3.96 eV with the supercell's settings. Unless it is said below, a deep level stays put while those edges move, so its depth changes by that edge's shift.", "At a charge of −3, with four unpaired electrons and 76% of the atoms' spin on one Co, it has 4 O at 1.81 to 1.96 Å, where Mo had 4 O at 1.75 to 1.80 Å. At a charge of −2, with five unpaired electrons and 66% of the atoms' spin on one Co, it has 4 O at 1.77 to 1.89 Å, where Mo had 4 O at 1.75 to 1.80 Å. At a charge of −1, with four unpaired electrons and 64% of the atoms' spin on one Co, it has 4 O at 1.71 to 1.84 Å, where Mo had 4 O at 1.75 to 1.80 Å. At a charge of 0, with three unpaired electrons and 59% of the atoms' spin on one Co, it has 4 O at 1.66 to 1.75 Å, where Mo had 4 O at 1.75 to 1.80 Å. At a charge of +1, with two unpaired electrons and 44% of the atoms' spin on one Co, it has 4 O at 1.62 to 1.67 Å, where Mo had 4 O at 1.75 to 1.80 Å.", "At a charge of 0 the defect can capture an electron from the conduction-band bottom, which frees 2.86 eV. The atoms then move, by 3.0 amu^½ Å in mass-weighted distance, and give 1.14 eV to phonons, so the emission peaks at 1.72 eV. Of that relaxation, 0.38 eV is the correction for the cell's size, mostly for the ions' polarisation beyond it. The motion and its forces are only those within the cell. By the forces that set off that motion, the phonons' mean energy is 70 meV, and so the Huang–Rhys factor is 16. That makes the band 0.67 eV wide at half its height in the cold, and 0.71 eV at 300 K. The two states' parabolas cross 0.64 eV up, which is the classical barrier to capture without light. Any error in HSE06's gap passes into these energies. Stiff modes rule the phonons' mean energy, so the Huang–Rhys factor is a lower bound. This isn't the light of a transition within Co's own d or f shells, which wasn't calculated. The electron is taken from its band's edge, though by this method it first traps itself in this crystal, by 0.67 eV, which would lower the zero-phonon line by as much. In our tests in GaN, this method's emission peaks were 0.15 to 0.9 eV too low.", "Where Co has a partly filled d or f shell, its levels are less sure, since r²SCAN misplaces such a shell. The spin isn't settled, since with one unpaired electron the charge of 0 lies only about 0.05 eV higher than with three. That near the conduction-band bottom, and at so high a charge, (−2/−3) may not lie in the gap at all, given the error of the correction for the cell's size.", "O₂ is taken as no richer than at 1000 K and 1 bar, and all else is at 0 K. With the Fermi level less than 0.07 eV below the conduction-band bottom its energy is below zero, so it would form until it had pushed the Fermi level back.", "The size correction reaches 1.9 eV, so the energy at a charge of −3 is less sure. The level (−2/−3) lies inside r²SCAN's own conduction band, and would leave the gap if it moved with that edge to HSE06's. By this method, the last electron at a charge of −3 is bound hardly more deeply, if at all, than one that traps itself in the perfect crystal, which gains 0.67 eV with its self-interaction avoided. So it may belong or pass to the host, and that charge may not be stable. Only the nearest neighbours are listed, so longer bonds may be left out. In such a compound of Mo, HSE06's gap may be too wide as well as too narrow, and the levels' depths err with it. The edges' error also passes into the formation energies of charged states, and of those with a shallow or localised carrier.", "The remaining notes are on the crystal's structure and ground state.", "The crystal lies 8 meV per atom above another structure of this formula, one built by analogy with a form of Sm₂Mo₃O₁₂, in space group C2/c."]}, "run_times": {"this_property": ["Our DFT code, r²SCAN single point (34 atoms, 3×3×3 k-mesh): 24 s on 4 vCPUs (Intel Xeon).", "Our DFT code, HSE06 single point with band energies (34 atoms, 8 k-points, bands at 1 k-point): 2.3 min on 16 vCPUs (Intel Xeon).", "Our DFT code, r²SCAN single point with band energies (34 atoms, 32 k-points, bands at 4 k-points): 42 s on 4 vCPUs (Intel Xeon).", "Our DFT code, r²SCAN DFPT Γ-point phonons, permittivity and Born charges with their ground state (34 atoms, 3×3×3 k-mesh, further k-points of its own for the field's response): 1.7 min on 16 vCPUs (AMD EPYC).", "pydefect, finite-size charge corrections, 30 runs: 2 to 3 s each on 4 vCPUs, summing to 72 s.", "Its runs, timed or not, include those on the perfect crystal, and any on an element, but not those behind its hull of competing phases."]}}